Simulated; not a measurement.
{"formula": "Li2PbNpSe4", "space_group": "P2/m", "property": "refractive index and optical absorption", "method": {"name": "r²SCAN by independent particles, moved to HSE06's gap, without excitons, local fields, phonons or spin–orbit coupling", "program": "dft", "known_error": "We have no test on magnets, and in our tests on 54 other crystals with direct gaps over 1.2 eV, it missed the refractive index measured below the gap by 3% on average."}, "notes": ["In a magnet one shift for all transitions is crude, and those within an ion's own shell, which colour many such crystals, are missing. With Pb and Np, spin–orbit coupling could lower the edge by anything from almost nothing to about 1.2 eV, and no value from this spectrum is corrected for that. If p, d or f levels of Pb and Np form a band edge, spin–orbit coupling mixes them, which can brighten a weak or forbidden transition, though not one that parity forbids, and can shrink the spread between polarisations. r²SCAN misplaces the f levels of Np, so the transitions from or to them are unreliable.", "Spin–orbit coupling, which is left out, splits a partly filled f shell, and may change the gap and this spectrum markedly.", "The onsets share the error of HSE06's gap. We have no test on such magnets, and in our tests on four magnetic dioxides of actinides HSE06 missed the measured gap by 0.3 eV on average.", "The remaining notes are on the crystal's structure and ground state.", "A partly filled 5f shell has several states in r²SCAN, and a calculation can end in one that is up to 0.1 eV per atom above the lowest, with another gap and another ranking of the magnetic orders.", "The ground state's moments on neptunium are the spins alone, without the orbital moments that spin–orbit coupling brings. The real moments on neptunium, and their order, may be quite different, or they may vanish.", "r²SCAN puts the filled 5f levels of neptunium too high and the empty ones too low, so the real gap may be much wider than r²SCAN's.", "r²SCAN can choose the wrong magnetic order, or give one to a crystal that really has none."], "caution": "Some of these results are doubtful; see the notes after them.", "structure": {"cell": {"a": 6.91, "b": 4.151, "c": 7.377, "beta": 110.55}, "sites": [["Li", "1a", 0, 0, 0], ["Li", "1f", 0, 0.5, 0.5], ["Pb", "1e", 0.5, 0.5, 0], ["Np", "1g", 0.5, 0, 0.5], ["Se", "2m", 0.2443, 0, 0.7198], ["Se", "2n", 0.2452, 0.5, 0.2609]], "relaxed_in": "r²SCAN", "starting_structure": "a calculated one from the Alexandria database"}, "values": {"refractive_index_at_long_wavelengths": 2.78, "electronic_permittivity": 7.75, "refractive_index_at_589_nm": 3.08, "refractive_index_at_589_nm_by_polarisation": {"at 40° from a": 2.93, "along b": 3.08, "at 19° from c": 3.22}, "birefringence_at_long_wavelengths": 0.245, "birefringence_at_589_nm": 0.292, "abbe_number": null, "onset_of_direct_absorption_at_1_per_μm_eV": 1.33, "onset_above_band_gap_eV": 0.26, "onset_of_direct_absorption_at_10_per_μm_eV": 2.81, "direct_absorption_at_589_nm_per_μm": 4.4, "efficiency_of_an_ideal_solar_cell_0.5_μm_thick_by_direct_absorption_percent": 24.0}, "ground_state": {"method": "r²SCAN", "program": "dft", "energy_above_hull_meV_per_atom": 26, "magnetic_order": "antiferromagnetic"}, "notes_on_the_results": {"notes": ["Every transition is moved up by 0.55 eV, which makes the least direct gap 1.21 eV, as in HSE06. The band gap in HSE06 is 1.07 eV, and without phonons nothing is absorbed between the two.", "The transition across r²SCAN's least direct gap is forbidden or nearly so: its Kane energy 2|p|²/m is under 0.01 eV. The first transition at that point whose mean Kane energy is 1 eV or more lies 1.89 eV higher.", "Some polarisation reaches 1 per μm at 1.31 eV, and at 1.39 eV all of them do, a spread of 0.08 eV. The first polarisation lies at 3° from c and the last nearly perpendicular to the bc plane, 83° apart.", "Up to 8 eV, the mean ε₂, smoothed by 0.1 eV, has a peak of 14 at 4.8 eV.", "Light of 589 nm lies above the direct gap, so the index there is the real part of a complex one, which we haven't tested and which can change fast with the wavelength. The mean index rises by 0.0559 from 656 to 486 nm, for an Abbe number of 37.2, which doesn't count, since the crystal absorbs at or near those wavelengths.", "Sunlight (AM1.5G) offers 45.0 mA/cm² above the band gap of 1.07 eV, of which a film 500 nm thick on a mirror, with no reflection at its front, absorbs 34.0 by direct transitions. With only the radiative loss of a perfect absorber with that gap, a film's efficiency would be 24.0%."]}, "run_times": {"this_property": ["HSE06 single point with band energies (16 atoms, 30 k-points, bands at 11 k-points, spin-polarised): 20 min on 16 vCPUs (Intel Xeon).", "HSE06 single point with band energies (16 atoms, 30 k-points, bands at 11 k-points, spin-polarised): 30 min on 32 vCPUs (Intel Xeon).", "PBEsol+U single point, 2 runs (16 atoms, 8 k-points, spin-polarised): 16 s to 2.5 min each on 4 vCPUs (Intel Xeon).", "PBEsol+U search for the lowest filling of the orbitals (16 atoms, 8 k-points, spin-polarised, light settings): 3.0 min on 4 vCPUs (Intel Xeon).", "r²SCAN single point with independent-particle optics, 2 runs (16 atoms, 100 k-points, spin-polarised): 2.3 min (1 k-point for the optics, 48 empty bands) and 37 min (97 empty bands, k·p interpolation between the k-points) on 16 vCPUs.", "Together these used 32 vCPU-hours."]}}